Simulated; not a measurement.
{"material": "Pt₃Pb on Ge(001)", "family": "metallic compounds on silicon and germanium", "design": {"semiconductor": "Ge", "face": "(001)", "contact": "Pt3Pb"}, "name": "Pt₃Pb on Ge(001)", "semiconductor": "Ge", "semiconductor_face": "(001)", "contact": "Pt3Pb", "contact_structure": "relaxed from COD 1523554", "contact_space_group": "Pm-3m", "spin": "none, so any magnetic order is left out", "terminating_element": null, "segregated_element": null, "method": "Periodic cells of alternating semiconductor and contact, each with two interfaces and its own orientation of the contact, which takes the strain. The learned potential PET-MAD chose each cell's endings and arrangement. Our DFT code then relaxed all but the semiconductor's middle in r²SCAN (PAW, 480 eV). A barrier joins r²SCAN's Fermi level to the bulk's HSE06 band edges through the electrostatic potential in that middle, with spin–orbit coupling in the valence edge. It and the interface energy are means of the cell's two interfaces. The interface energy is against the bulk semiconductor and the strained contact, whose strain energy is the learned potential's, at the chemical potentials given, which are in the middle of any range that is left free, and against the pure element for any added atoms. That with no reservoir has each cell at the potentials that favour it least, of those that the two crystals allow. A relaxation has settled once its forces are under 0.12 eV/Å and the next step promises under 0.03 eV, or once they are under 0.35 eV/Å and two steps have gained under 0.03 eV.", "check_against_measurements": {"summary": "This method failed its comparison with measurements on such contacts. Against published barriers of 12 compound contacts on Si and Ge, half of them sputtered nitrides and most with one reading, it was 0.30 eV off (root mean square). The difference between two contacts was 0.36 eV off, which is worse than the 0.26 eV of predicting none, and had the right sign in only 7 of 18 pairs that differ by 0.2 eV or more. Three of the nitrides, including the worst miss, had an amorphous layer at the interface, which the calculation lacks, but it fails without them too. SiGe and interface energies are unchecked. So these values are this method's, and aren't known to be a real contact's.", "properties": {}}, "known_limit": "In the comparison with measurements, six of the seven contacts on Ge whose electron barriers were calculated under 0.35 eV measure 0.49 to 0.60 eV. So a low calculated electron barrier on Ge, or a high one for holes, is probably not a real contact's.", "notes": ["every interface is clean and at 0 K; the search lets the outer 3 to 4 Å of each crystal mix, which for a reactive metal can take up most or all of the contact, as that may be only 11 Å thick", "the search is short and can miss the lowest arrangement, and the barriers have no image lowering or band bending", "the k-mesh is shifted to leave out the zone's centre, so states at a band's very edge aren't sampled; a negative barrier means that the Fermi level lies in the band, and its size is rough", "VASP supplied the band edges' small steps from the k-mesh to the true extrema, and the spin–orbit shift"], "caution": "Some of these results are doubtful; see the notes after them.", "electron_barrier_eV": 0.65, "hole_barrier_eV": 0.01, "hse06_band_gap_eV": 0.65, "interface_energy_J_per_m2": -1.06, "interface_energy_with_no_reservoir_J_per_m2": -0.95, "values_are": "means over the cells", "cells_without_a_result": 0, "barrier_standard_error_eV": 0.1, "barrier_standard_error_is": "from the 0.14 eV by which such a contact's cells usually scatter", "chemical_potentials_against_the_elements_eV": {"Ge": 0.0, "Pt": -0.08, "Pb": -0.24}, "cells": [{"contact_face": "(100)", "contact_strains_percent": [-1.9, -1.9], "area_angstrom2": 64.4, "formula": "Ge75Pb12Pt47", "electron_barrier_eV": 0.68, "hole_barrier_eV": -0.03, "interface_energy_J_per_m2": -1.17, "k_mesh": [4, 4, 1], "largest_force_eV_per_angstrom": 0.057, "relaxation_settled": true, "thickest_mixed_layer_angstrom": 5.3, "contact_atoms": 59, "contact_atoms_over_3.6_angstrom_from_the_semiconductors": 25, "structure_from_the_learned_potential": {"lattice_angstrom": [[8.027, 0.0, 0.0], [0.0, 8.027, 0.0], [-1.97, 1.91, 42.253]], "species": ["Pt", "Pt", "Pb", "Pb", "Pb", "Pb", "Ge", "Ge", "Ge", "Pt", "Pt", "Pt", "Pt", "Ge", "Pt", "Ge", "Ge", "Pt", "Pt", "Ge", "Ge", "Pt", "Ge", "Pt", "Pt", "Ge", "Pt", "Pt", "Ge", "Ge", "Ge", "Ge", "Ge", "Ge", "Ge", "Ge", "Ge", "Ge", "Ge", "Ge", "Ge", "Ge", "Ge", "Ge", "Ge", "Ge", "Ge", "Ge", "Ge", "Ge", "Ge", "Ge", "Ge", "Ge", "Ge", "Ge", "Ge", "Ge", "Ge", "Ge", "Ge", "Ge", "Ge", "Ge", "Ge", "Ge", "Ge", "Ge", "Ge", "Ge", "Ge", "Ge", "Ge", "Ge", "Ge", "Ge", "Ge", "Ge", "Ge", "Ge", "Ge", "Ge", "Ge", "Ge", "Pt", "Pt", "Pt", "Ge", "Ge", "Ge", "Ge", "Pt", "Pt", "Pt", "Pt", "Pt", "Ge", "Pt", "Ge", "Ge", "Ge", "Ge", "Pb", "Pb", "Pb", "Pb", "Pt", "Pt", "Pt", "Pt", "Pt", "Pt", "Pt", "Pt", "Pt", "Pt", "Pt", "Pt", "Pt", "Pb", "Pt", "Pb", "Pt", "Pb", "Pt", "Pb", "Pt", "Pt", "Pt", "Pt", "Pt", "Pt", "Pt", "Pt"], "cartesian_positions_angstrom": [[7.996, 0.121, -17.592], [0.058, 4.179, -17.488], [5.87, 2.168, -17.368], [2.104, 2.114, -17.311], [5.843, 6.166, -17.255], [2.117, 6.178, -17.141], [7.767, 0.41, -15.216], [7.885, 3.742, -15.108], [3.549, 0.951, -15.015], [4.151, 6.276, -14.823], [7.176, 6.072, -14.473], [5.927, 1.976, -14.426], [1.769, 7.542, -14.125], [5.468, 4.375, -13.824], [3.36, 2.976, -13.603], [2.338, 5.211, -13.482], [5.604, 7.726, -13.486], [0.748, 2.068, -13.534], [0.524, 6.029, -12.034], [0.123, 0.381, -11.782], [7.991, 3.645, -11.792], [5.526, 3.708, -11.386], [3.621, 1.94, -11.344], [5.546, 0.327, -11.135], [2.768, 4.495, -11.031], [4.554, 6.068, -10.943], [1.302, 2.036, -10.264], [6.719, 5.973, -9.881], [6.807, 2.048, -9.678], [1.237, 6.043, -9.645], [1.907, 0.18, -8.678], [1.968, 3.828, -8.594], [6.061, 7.882, -8.513], [6.08, 4.115, -8.485], [3.952, 0.008, -7.224], [3.99, 3.985, -7.171], [0.042, 0.052, -7.06], [0.038, 4.024, -7.027], [3.99, 6.024, -5.74], [4.02, 1.988, -5.719], [0.018, 6.056, -5.663], [-0.002, 2.021, -5.635], [6.02, 2.007, -4.257], [6.02, 6.02, -4.257], [2.007, 2.007, -4.257], [2.007, 6.02, -4.257], [6.02, 4.013, -2.838], [6.02, 8.027, -2.838], [2.007, 4.013, -2.838], [2.007, 8.027, -2.838], [0.0, 0.0, -1.419], [0.0, 4.013, -1.419], [4.013, 0.0, -1.419], [4.013, 4.013, -1.419], [0.0, 2.007, 0.0], [0.0, 6.02, 0.0], [4.013, 2.007, 0.0], [4.013, 6.02, 0.0], [2.007, 6.02, 1.419], [2.007, 2.007, 1.419], [6.02, 6.02, 1.419], [6.02, 2.007, 1.419], [2.007, 8.027, 2.838], [2.007, 4.013, 2.838], [6.02, 8.027, 2.838], [6.02, 4.013, 2.838], [4.013, 4.013, 4.257], [4.013, 0.0, 4.257], [8.027, 4.013, 4.257], [8.027, 0.0, 4.257], [4.057, 6.024, 5.653], [3.974, 1.991, 5.75], [8.069, 6.006, 5.717], [7.967, 2.022, 5.644], [2.111, 6.056, 7.107], [1.863, 2.079, 7.115], [6.016, 5.923, 7.113], [6.047, 1.926, 7.156], [1.834, 0.04, 8.538], [6.392, 7.878, 8.547], [2.03, 4.087, 8.6], [5.878, 3.907, 8.648], [8.0, 4.876, 9.812], [3.659, 1.215, 9.826], [0.173, 7.345, 10.134], [3.867, 3.721, 10.15], [5.519, 0.059, 10.851], [6.401, 2.431, 10.902], [4.659, 5.807, 11.22], [1.258, 0.736, 11.8], [2.222, 4.217, 12.122], [7.988, 5.365, 12.286], [3.463, 1.83, 12.292], [5.451, 3.89, 12.666], [0.07, 2.711, 12.833], [7.347, -0.052, 13.25], [4.718, -0.016, 13.274], [3.598, 5.794, 13.554], [1.351, 6.554, 14.004], [6.219, 5.812, 14.156], [6.105, 2.037, 14.225], [2.006, 2.188, 14.232], [3.958, 4.122, 16.1], [4.075, 0.005, 16.238], [0.06, 4.034, 16.188], [7.92, 0.128, 16.314], [1.937, 6.139, 16.44], [2.072, 1.982, 16.624], [6.062, 5.989, 16.626], [5.964, 2.177, 16.662], [8.071, 6.049, 18.56], [2.036, 4.082, 18.507], [8.044, 2.092, 18.586], [2.034, 0.029, 18.57], [3.997, 6.048, 18.507], [6.012, 4.078, 18.642], [4.012, 2.084, 18.62], [6.002, 0.048, 18.583], [2.037, 6.07, 20.652], [8.048, 4.068, 20.694], [2.012, 2.059, 20.661], [8.044, 0.048, 20.665], [6.025, 6.078, 20.641], [4.018, 4.077, 20.726], [6.028, 2.054, 20.672], [4.019, 0.045, 20.697], [8.089, 6.095, 22.798], [1.994, 4.075, 22.804], [8.082, 2.024, 22.807], [1.982, 0.046, 22.869], [4.002, 6.122, 22.845], [6.047, 4.09, 22.758], [3.96, 2.024, 22.793], [6.057, 0.034, 22.767]]}, "structure_relaxed_in_r2scan": {"lattice_angstrom": [[8.027, 0.0, 0.0], [0.0, 8.027, 0.0], [-2.001, 1.914, 42.208]], "species": ["Pt", "Pt", "Pb", "Pb", "Pb", "Pb", "Ge", "Ge", "Ge", "Pt", "Pt", "Pt", "Pt", "Ge", "Pt", "Ge", "Ge", "Pt", "Pt", "Ge", "Ge", "Pt", "Ge", "Pt", "Pt", "Ge", "Pt", "Pt", "Ge", "Ge", "Ge", "Ge", "Ge", "Ge", "Ge", "Ge", "Ge", "Ge", "Ge", "Ge", "Ge", "Ge", "Ge", "Ge", "Ge", "Ge", "Ge", "Ge", "Ge", "Ge", "Ge", "Ge", "Ge", "Ge", "Ge", "Ge", "Ge", "Ge", "Ge", "Ge", "Ge", "Ge", "Ge", "Ge", "Ge", "Ge", "Ge", "Ge", "Ge", "Ge", "Ge", "Ge", "Ge", "Ge", "Ge", "Ge", "Ge", "Ge", "Ge", "Ge", "Ge", "Ge", "Ge", "Ge", "Pt", "Pt", "Pt", "Ge", "Ge", "Ge", "Ge", "Pt", "Pt", "Pt", "Pt", "Pt", "Ge", "Pt", "Ge", "Ge", "Ge", "Ge", "Pb", "Pb", "Pb", "Pb", "Pt", "Pt", "Pt", "Pt", "Pt", "Pt", "Pt", "Pt", "Pt", "Pt", "Pt", "Pt", "Pt", "Pb", "Pt", "Pb", "Pt", "Pb", "Pt", "Pb", "Pt", "Pt", "Pt", "Pt", "Pt", "Pt", "Pt", "Pt"], "cartesian_positions_angstrom": [[8.04, 0.105, -17.578], [0.124, 4.16, -17.473], [5.944, 2.158, -17.372], [2.108, 2.074, -17.327], [5.898, 6.168, -17.215], [2.162, 6.155, -17.165], [7.768, 0.352, -15.206], [7.808, 3.847, -15.083], [3.514, 0.942, -15.036], [4.111, 6.368, -14.83], [7.087, 6.121, -14.342], [5.917, 2.063, -14.524], [1.739, 7.627, -13.983], [5.357, 4.397, -13.88], [3.3, 2.898, -13.548], [2.382, 5.231, -13.468], [5.567, 7.879, -13.479], [0.681, 2.114, -13.615], [0.556, 5.983, -12.015], [0.161, 0.347, -11.802], [7.943, 3.625, -11.819], [5.491, 3.688, -11.46], [3.607, 1.906, -11.302], [5.557, 0.369, -11.096], [2.775, 4.463, -11.051], [4.573, 6.037, -11.052], [1.3, 2.043, -10.297], [6.697, 5.91, -9.908], [6.801, 2.092, -9.74], [1.283, 6.049, -9.641], [1.912, 0.199, -8.696], [1.97, 3.836, -8.605], [6.055, 7.815, -8.523], [6.084, 4.106, -8.428], [3.948, -0.008, -7.227], [3.976, 3.973, -7.15], [0.038, 0.053, -7.084], [0.053, 4.024, -7.01], [3.984, 6.021, -5.735], [4.027, 1.968, -5.718], [0.022, 6.063, -5.666], [-0.006, 2.011, -5.635], [6.02, 2.007, -4.257], [6.02, 6.02, -4.257], [2.007, 2.007, -4.257], [2.007, 6.02, -4.257], [6.02, 4.013, -2.838], [6.02, 8.027, -2.838], [2.007, 4.013, -2.838], [2.007, 8.027, -2.838], [0.0, 0.0, -1.419], [0.0, 4.013, -1.419], [4.013, 0.0, -1.419], [4.013, 4.013, -1.419], [0.0, 2.007, 0.0], [0.0, 6.02, 0.0], [4.013, 2.007, 0.0], [4.013, 6.02, 0.0], [2.007, 6.02, 1.419], [2.007, 2.007, 1.419], [6.02, 6.02, 1.419], [6.02, 2.007, 1.419], [2.007, 8.027, 2.838], [2.007, 4.013, 2.838], [6.02, 8.027, 2.838], [6.02, 4.013, 2.838], [4.013, 4.013, 4.257], [4.013, 0.0, 4.257], [8.027, 4.013, 4.257], [8.027, 0.0, 4.257], [4.039, 6.024, 5.647], [3.986, 1.988, 5.751], [8.053, 6.009, 5.72], [7.986, 2.023, 5.634], [2.094, 6.047, 7.107], [1.881, 2.086, 7.109], [5.997, 5.958, 7.12], [6.071, 1.962, 7.15], [1.796, 0.043, 8.522], [6.374, 7.921, 8.562], [2.036, 4.087, 8.602], [5.881, 3.943, 8.637], [8.01, 4.874, 9.804], [3.611, 1.26, 9.825], [0.154, 7.348, 10.136], [3.876, 3.754, 10.18], [5.453, 0.107, 10.85], [6.293, 2.461, 10.922], [4.658, 5.841, 11.246], [1.248, 0.781, 11.793], [2.28, 4.232, 12.138], [8.035, 5.361, 12.258], [3.492, 1.858, 12.31], [5.42, 3.911, 12.73], [0.018, 2.727, 12.829], [7.36, -0.085, 13.213], [4.707, -0.03, 13.275], [3.555, 5.796, 13.597], [1.321, 6.55, 14.048], [6.218, 5.801, 14.175], [6.122, 2.017, 14.248], [1.944, 2.165, 14.197], [3.984, 4.144, 16.157], [4.073, 0.003, 16.295], [0.034, 4.034, 16.324], [7.948, 0.133, 16.347], [1.946, 6.124, 16.446], [2.083, 2.012, 16.571], [6.102, 6.023, 16.632], [5.954, 2.147, 16.664], [8.103, 6.067, 18.592], [2.065, 4.074, 18.481], [8.065, 2.081, 18.592], [2.046, 0.05, 18.549], [4.006, 6.054, 18.494], [6.008, 4.072, 18.645], [4.008, 2.078, 18.628], [6.012, 0.052, 18.601], [2.102, 6.064, 20.658], [8.071, 4.09, 20.673], [2.003, 2.061, 20.657], [8.067, 0.02, 20.683], [6.006, 6.085, 20.618], [4.022, 4.061, 20.722], [6.063, 2.047, 20.656], [4.016, 0.055, 20.691], [8.115, 6.09, 22.769], [2.004, 4.065, 22.814], [8.089, 2.011, 22.767], [2.0, 0.052, 22.875], [3.993, 6.126, 22.869], [6.063, 4.087, 22.698], [3.962, 2.018, 22.763], [6.046, 0.021, 22.728]]}}, {"contact_face": "(100)", "contact_strains_percent": [-1.9, -1.9], "area_angstrom2": 80.5, "formula": "Ge89Pb15Pt58", "electron_barrier_eV": 0.61, "hole_barrier_eV": 0.04, "interface_energy_J_per_m2": -0.94, "rough_electron_barriers_at_the_semiconductors_upper_and_lower_faces_from_the_field_in_its_middle_eV": [0.73, 0.49], "depth_of_the_deepest_atom_whose_bonding_differs_from_the_bulks_angstrom": 4.3, "k_mesh": [4, 4, 1], "largest_force_eV_per_angstrom": 0.045, "relaxation_settled": true, "thickest_mixed_layer_angstrom": 7.5, "contact_atoms": 73, "contact_atoms_over_3.6_angstrom_from_the_semiconductors": 27, "structure_from_the_learned_potential": {"lattice_angstrom": [[4.013, 8.027, 0.0], [-8.027, 4.013, 0.0], [0.156, 1.094, 40.977]], "species": ["Ge", "Pt", "Pb", "Pb", "Pb", "Pb", "Pt", "Pb", "Pt", "Pt", "Ge", "Ge", "Ge", "Pt", "Pt", "Ge", "Pt", "Ge", "Pt", "Pt", "Ge", "Ge", "Pt", "Ge", "Ge", "Ge", "Ge", "Pt", "Pt", "Pt", "Ge", "Ge", "Pt", "Pt", "Pt", "Ge", "Ge", "Ge", "Ge", "Ge", "Ge", "Ge", "Ge", "Ge", "Ge", "Ge", "Ge", "Ge", "Ge", "Ge", "Ge", "Ge", "Ge", "Ge", "Ge", "Ge", "Ge", "Ge", "Ge", "Ge", "Ge", "Ge", "Ge", "Ge", "Ge", "Ge", "Ge", "Ge", "Ge", "Ge", "Ge", "Ge", "Ge", "Ge", "Ge", "Ge", "Ge", "Ge", "Ge", "Ge", "Ge", "Ge", "Ge", "Ge", "Ge", "Ge", "Ge", "Ge", "Ge", "Ge", "Ge", "Ge", "Ge", "Ge", "Ge", "Ge", "Ge", "Ge", "Ge", "Ge", "Ge", "Pt", "Pt", "Pt", "Pt", "Pt", "Pt", "Ge", "Ge", "Ge", "Ge", "Ge", "Pt", "Pt", "Pt", "Ge", "Pt", "Pt", "Pt", "Pt", "Ge", "Ge", "Ge", "Pt", "Pb", "Pb", "Pb", "Pb", "Pb", "Pt", "Pt", "Pt", "Pt", "Pt", "Pt", "Pt", "Pt", "Pt", "Pt", "Pt", "Pt", "Pt", "Pt", "Pb", "Pt", "Pb", "Pt", "Pb", "Pt", "Pb", "Pt", "Pb", "Pt", "Pt", "Pt", "Pt", "Pt", "Pt", "Pt", "Pt", "Pt", "Pt"], "cartesian_positions_angstrom": [[-1.23, 3.445, -17.429], [-4.198, 3.932, -17.076], [-7.056, 4.712, -16.973], [2.545, 6.16, -16.751], [-0.866, 6.617, -16.614], [-4.149, 6.866, -16.761], [0.937, 9.158, -16.445], [-1.858, 9.665, -16.437], [0.617, 4.39, -15.592], [-2.08, 3.439, -15.133], [-4.437, 4.135, -14.701], [1.082, 2.219, -14.58], [1.352, 7.943, -14.392], [-4.566, 6.381, -13.771], [3.507, 6.862, -13.85], [2.338, 4.69, -13.641], [0.119, 9.947, -13.621], [-2.202, 5.274, -13.414], [-0.954, 1.632, -13.456], [0.168, 6.016, -13.247], [-2.207, 10.724, -12.929], [-1.007, 8.103, -12.334], [-3.492, 8.572, -12.238], [-0.364, 3.434, -11.948], [-0.163, 0.218, -11.64], [-4.026, 6.363, -11.308], [-3.806, 2.527, -11.183], [1.73, 4.538, -11.069], [-5.638, 4.456, -11.062], [-2.334, 4.65, -10.854], [-0.24, 6.02, -10.648], [-4.659, 10.201, -10.231], [-1.488, 1.966, -10.1], [-2.253, 9.942, -10.046], [0.039, 8.306, -9.925], [1.055, 2.111, -9.795], [2.236, 7.95, -8.739], [1.918, 4.056, -8.572], [-5.995, 3.808, -8.554], [-1.997, 3.848, -8.535], [-2.023, 8.289, -8.396], [0.12, 8.069, -7.152], [-4.082, 7.932, -7.146], [-3.998, 3.966, -7.134], [-0.035, 4.118, -7.095], [-7.984, 4.043, -7.076], [0.014, 10.04, -5.677], [-4.021, 5.96, -5.695], [-4.017, 9.999, -5.712], [0.008, 2.064, -5.69], [-0.004, 6.09, -5.683], [2.007, 6.02, -4.257], [-2.007, 2.007, -4.257], [-2.007, 6.02, -4.257], [-2.007, 10.033, -4.257], [-6.02, 6.02, -4.257], [2.007, 8.027, -2.838], [-2.007, 4.013, -2.838], [-2.007, 8.027, -2.838], [-6.02, 4.013, -2.838], [-6.02, 8.027, -2.838], [-4.013, 8.027, -1.419], [0.0, 0.0, -1.419], [0.0, 4.013, -1.419], [0.0, 8.027, -1.419], [-4.013, 4.013, -1.419], [-4.013, 10.033, 0.0], [0.0, 2.007, 0.0], [0.0, 6.02, 0.0], [0.0, 10.033, 0.0], [-4.013, 6.02, 0.0], [-2.007, 6.02, 1.419], [-2.007, 10.033, 1.419], [-6.02, 6.02, 1.419], [2.007, 6.02, 1.419], [-2.007, 2.007, 1.419], [-2.007, 8.027, 2.838], [-6.02, 4.013, 2.838], [-6.02, 8.027, 2.838], [2.007, 8.027, 2.838], [-2.007, 4.013, 2.838], [0.0, 4.013, 4.257], [0.0, 8.027, 4.257], [-4.013, 4.013, 4.257], [-4.013, 8.027, 4.257], [0.0, 0.0, 4.257], [-0.054, 6.029, 5.66], [-0.04, 10.035, 5.728], [-4.095, 6.008, 5.724], [-3.944, 10.038, 5.671], [0.039, 1.999, 5.688], [2.013, 5.961, 6.939], [-1.979, 2.018, 7.046], [-2.062, 6.099, 7.1], [-2.009, 10.066, 7.216], [-6.07, 5.923, 7.242], [1.925, 4.065, 8.453], [2.04, 7.85, 8.488], [-2.052, 8.051, 8.643], [-2.044, 4.164, 8.605], [-6.036, 3.931, 8.84], [-1.029, 2.027, 9.452], [-4.174, 8.748, 9.865], [0.0, 7.464, 9.857], [0.058, 4.506, 10.022], [-4.139, 11.571, 10.174], [-3.911, 4.155, 10.237], [0.534, 9.751, 10.392], [-4.198, 6.522, 10.734], [1.828, 5.958, 10.973], [0.202, 1.845, 11.58], [-1.799, 5.229, 11.52], [-2.154, 7.828, 11.621], [1.721, 8.243, 12.075], [-6.183, 4.126, 12.154], [-3.287, 10.0, 12.096], [-5.624, 6.783, 12.671], [-4.149, 2.337, 12.736], [-0.081, 3.959, 12.913], [2.594, 5.381, 13.207], [-0.385, 7.903, 13.383], [-4.222, 4.824, 13.5], [-1.735, 2.179, 13.546], [-2.13, 6.092, 13.85], [-3.75, 8.08, 15.366], [2.249, 7.067, 15.457], [-0.576, 4.596, 15.587], [-4.397, 2.325, 15.616], [-6.704, 5.482, 15.583], [-0.638, 7.514, 15.808], [-1.548, 1.829, 15.925], [-3.774, 5.173, 15.889], [0.183, 3.094, 17.787], [-2.649, 3.526, 17.805], [-2.218, 6.372, 17.81], [-5.055, 6.796, 17.705], [-4.691, 9.548, 17.677], [0.599, 5.927, 17.776], [0.869, 8.675, 17.87], [-1.969, 9.136, 17.655], [-5.486, 3.917, 17.695], [-0.282, 0.234, 17.771], [-1.507, 1.914, 19.885], [-1.046, 4.751, 19.86], [-3.827, 5.084, 19.859], [-3.394, 7.908, 19.877], [1.812, 4.346, 19.815], [2.154, 7.139, 19.978], [-0.576, 7.443, 20.188], [-4.305, 2.236, 19.871], [-3.054, 10.712, 19.777], [-6.652, 5.508, 19.801], [0.154, 3.206, 21.872], [-2.722, 3.439, 22.033], [-2.263, 6.322, 22.194], [-5.08, 6.735, 21.917], [-4.652, 9.564, 21.996], [0.645, 5.938, 22.42], [0.945, 8.742, 22.261], [-1.9, 9.143, 22.094], [-5.509, 3.864, 21.9], [-0.217, 0.372, 21.963]]}, "structure_relaxed_in_r2scan": {"lattice_angstrom": [[4.013, 8.027, 0.0], [-8.027, 4.013, 0.0], [0.146, 1.024, 40.876]], "species": ["Ge", "Pt", "Pb", "Pb", "Pb", "Pb", "Pt", "Pb", "Pt", "Pt", "Ge", "Ge", "Ge", "Pt", "Pt", "Ge", "Pt", "Ge", "Pt", "Pt", "Ge", "Ge", "Pt", "Ge", "Ge", "Ge", "Ge", "Pt", "Pt", "Pt", "Ge", "Ge", "Pt", "Pt", "Pt", "Ge", "Ge", "Ge", "Ge", "Ge", "Ge", "Ge", "Ge", "Ge", "Ge", "Ge", "Ge", "Ge", "Ge", "Ge", "Ge", "Ge", "Ge", "Ge", "Ge", "Ge", "Ge", "Ge", "Ge", "Ge", "Ge", "Ge", "Ge", "Ge", "Ge", "Ge", "Ge", "Ge", "Ge", "Ge", "Ge", "Ge", "Ge", "Ge", "Ge", "Ge", "Ge", "Ge", "Ge", "Ge", "Ge", "Ge", "Ge", "Ge", "Ge", "Ge", "Ge", "Ge", "Ge", "Ge", "Ge", "Ge", "Ge", "Ge", "Ge", "Ge", "Ge", "Ge", "Ge", "Ge", "Ge", "Pt", "Pt", "Pt", "Pt", "Pt", "Pt", "Ge", "Ge", "Ge", "Ge", "Ge", "Pt", "Pt", "Pt", "Ge", "Pt", "Pt", "Pt", "Pt", "Ge", "Ge", "Ge", "Pt", "Pb", "Pb", "Pb", "Pb", "Pb", "Pt", "Pt", "Pt", "Pt", "Pt", "Pt", "Pt", "Pt", "Pt", "Pt", "Pt", "Pt", "Pt", "Pt", "Pb", "Pt", "Pb", "Pt", "Pb", "Pt", "Pb", "Pt", "Pb", "Pt", "Pt", "Pt", "Pt", "Pt", "Pt", "Pt", "Pt", "Pt", "Pt"], "cartesian_positions_angstrom": [[-1.238, 3.534, -17.413], [-4.169, 4.0, -17.081], [-7.012, 4.837, -16.975], [2.542, 6.198, -16.721], [-0.85, 6.725, -16.652], [-4.138, 6.942, -16.726], [0.898, 9.323, -16.455], [-1.92, 9.783, -16.433], [0.554, 4.488, -15.481], [-2.05, 3.463, -15.112], [-4.391, 4.236, -14.702], [1.07, 2.306, -14.551], [1.423, 8.144, -14.438], [-4.552, 6.506, -13.819], [3.506, 6.918, -13.911], [2.245, 4.811, -13.559], [0.122, 10.073, -13.543], [-2.219, 5.295, -13.379], [-0.937, 1.706, -13.384], [0.029, 6.301, -13.394], [-2.221, 10.772, -12.893], [-1.077, 8.232, -12.312], [-3.545, 8.618, -12.238], [-0.304, 3.342, -11.744], [-0.16, 0.209, -11.634], [-4.066, 6.349, -11.365], [-3.794, 2.562, -11.089], [1.781, 4.492, -11.072], [-5.645, 4.426, -11.012], [-2.272, 4.713, -10.879], [-0.149, 6.046, -10.77], [-4.72, 10.23, -10.172], [-1.531, 1.993, -10.024], [-2.315, 9.923, -10.022], [0.013, 8.304, -9.93], [1.068, 2.032, -9.673], [2.182, 7.957, -8.69], [1.914, 4.022, -8.552], [-6.037, 3.76, -8.503], [-2.004, 3.937, -8.541], [-2.019, 8.253, -8.4], [0.076, 8.048, -7.109], [-4.094, 7.935, -7.132], [-4.011, 3.969, -7.134], [-0.042, 4.1, -7.085], [-8.028, 4.036, -7.037], [0.015, 10.045, -5.676], [-4.023, 5.963, -5.683], [-4.013, 9.997, -5.694], [0.005, 2.06, -5.674], [-0.007, 6.062, -5.668], [2.007, 6.02, -4.257], [-2.007, 2.007, -4.257], [-2.007, 6.02, -4.257], [-2.007, 10.033, -4.257], [-6.02, 6.02, -4.257], [2.007, 8.027, -2.838], [-2.007, 4.013, -2.838], [-2.007, 8.027, -2.838], [-6.02, 4.013, -2.838], [-6.02, 8.027, -2.838], [-4.013, 8.027, -1.419], [0.0, 0.0, -1.419], [0.0, 4.013, -1.419], [0.0, 8.027, -1.419], [-4.013, 4.013, -1.419], [-4.013, 10.033, 0.0], [0.0, 2.007, 0.0], [0.0, 6.02, 0.0], [0.0, 10.033, 0.0], [-4.013, 6.02, 0.0], [-2.007, 6.02, 1.419], [-2.007, 10.033, 1.419], [-6.02, 6.02, 1.419], [2.007, 6.02, 1.419], [-2.007, 2.007, 1.419], [-2.007, 8.027, 2.838], [-6.02, 4.013, 2.838], [-6.02, 8.027, 2.838], [2.007, 8.027, 2.838], [-2.007, 4.013, 2.838], [0.0, 4.013, 4.257], [0.0, 8.027, 4.257], [-4.013, 4.013, 4.257], [-4.013, 8.027, 4.257], [0.0, 0.0, 4.257], [-0.054, 6.032, 5.653], [-0.055, 10.027, 5.707], [-4.085, 6.01, 5.722], [-3.947, 10.035, 5.645], [0.038, 2.005, 5.68], [2.022, 5.948, 6.907], [-1.994, 2.053, 7.026], [-2.05, 6.122, 7.114], [-2.028, 10.091, 7.188], [-6.073, 5.95, 7.229], [1.92, 4.079, 8.451], [2.094, 7.88, 8.434], [-2.031, 8.09, 8.63], [-2.055, 4.121, 8.546], [-6.044, 3.947, 8.796], [-0.92, 2.044, 9.459], [-4.159, 8.711, 9.859], [0.062, 7.518, 9.792], [0.041, 4.556, 9.983], [-4.138, 11.558, 10.159], [-3.943, 4.136, 10.178], [0.685, 9.765, 10.341], [-4.237, 6.503, 10.722], [1.822, 5.934, 10.963], [0.226, 1.772, 11.608], [-1.866, 5.168, 11.459], [-2.108, 7.769, 11.529], [1.773, 8.218, 12.085], [-6.138, 4.062, 12.163], [-3.21, 9.942, 11.998], [-5.642, 6.766, 12.659], [-3.986, 2.356, 12.693], [-0.052, 4.015, 12.842], [2.683, 5.363, 13.18], [-0.378, 7.933, 13.303], [-4.176, 4.818, 13.446], [-1.618, 2.193, 13.523], [-2.115, 6.133, 13.755], [-3.696, 8.134, 15.384], [2.223, 7.024, 15.431], [-0.664, 4.594, 15.574], [-4.247, 2.339, 15.59], [-6.631, 5.558, 15.574], [-0.619, 7.521, 15.705], [-1.446, 1.742, 15.878], [-3.702, 5.224, 15.829], [0.224, 3.088, 17.754], [-2.595, 3.504, 17.729], [-2.178, 6.445, 17.775], [-5.022, 6.806, 17.676], [-4.698, 9.564, 17.644], [0.618, 5.907, 17.715], [0.871, 8.643, 17.825], [-1.962, 9.186, 17.487], [-5.466, 3.935, 17.589], [-0.255, 0.232, 17.792], [-1.502, 1.894, 19.818], [-1.03, 4.754, 19.794], [-3.801, 5.078, 19.713], [-3.358, 7.93, 19.834], [1.833, 4.306, 19.772], [2.177, 7.114, 19.944], [-0.546, 7.436, 20.112], [-4.28, 2.218, 19.814], [-2.99, 10.674, 19.69], [-6.63, 5.481, 19.76], [0.122, 3.201, 21.792], [-2.733, 3.468, 21.92], [-2.241, 6.345, 22.104], [-5.046, 6.748, 21.825], [-4.646, 9.574, 21.95], [0.645, 5.942, 22.377], [0.979, 8.773, 22.218], [-1.882, 9.166, 22.053], [-5.492, 3.863, 21.805], [-0.208, 0.378, 21.922]]}}], "notes_on_the_results": {"notes": ["at hole barriers under 0.02 eV the Fermi level is inside r²SCAN's own valence band, whose holes may hold the barrier up", "in all of its cells the two crystals have mixed, so the interface isn't abrupt: the barrier there is that of the mixed layer found, and not of the contact's own crystal and face, and the interface energy includes the heat of that reaction, as far as this thin cell and short search let it go", "the search could add or remove atoms at the chemical potentials given, as if from a reservoir, and the interface energy includes what that gained; had the two crystals been their only source, with pure elements left over, the same cells would give −0.95 J/m², or less if those elements reacted in turn"]}, "run_times": ["structure search with the learned potential PET-MAD, 2 runs (134 to 162 atoms): 693 to 696 s each on 16 vCPUs (AMD EPYC).", "r²SCAN relaxation in our DFT code, 2 runs (134 to 162 atoms): 233 to 999 s each on 16 vCPUs (AMD EPYC).", "r²SCAN single point in our DFT code (134 atoms): 1,070 s on 16 vCPUs (AMD EPYC).", "r²SCAN single point in our DFT code (162 atoms): 299 s on 60 vCPUs (AMD EPYC)."]}